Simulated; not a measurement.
{"formula": "BaScCr2O8", "space_group": "P-3m1", "property": "electric field gradients and quadrupole couplings", "method": {"name": "r²SCAN+U (U = 1 eV on Cr)", "program": "dft", "known_error": "In our tests on 74 crystals, none a known magnet or with a U, 83 quadrupole couplings lay typically 10% from the measured ones, but small ones can be far off, and in four salts with nearly degenerate d orbitals Fe's Mössbauer splittings were mostly 1.6 to 3 times too large."}, "notes": ["The gradients are for atoms at rest. Vzz is the tensor's principal value of largest size. A coupling is the size of eQVzz/h, for the isotope's tabulated quadrupole moment Q (Stone, IAEA, INDC(NDS)-0833, 2021). A site's number counts its element's sites in the structure's order.", "The remaining notes are on the crystal's structure and ground state.", "r²SCAN+U can choose the wrong magnetic order, or give one to a crystal that really has none."], "caution": "Some of these results are doubtful; see the notes after them.", "structure": {"cell": {"a": 5.515, "c": 7.306}, "sites": [["Ba", "1a", 0, 0, 0], ["Sc", "1b", 0, 0, 0.5], ["Cr", "2d", "1/3", "2/3", 0.2452], ["O", "2d", "1/3", "2/3", 0.0222], ["O", "6i", 0.1674, 0.8326, 0.3179]], "relaxed_in": "r²SCAN+U (U = 1 eV on Cr)", "starting_structure": "a calculated one from the Alexandria database"}, "values": {"sites": {"Ba": {"Vzz_1e21_V_per_m2": -15.6, "asymmetry": 0.01, "isotope": "137Ba", "quadrupole_coupling_size_MHz": 89.0, "highest_NQR_line_MHz": 44.5}, "Sc": {"Vzz_1e21_V_per_m2": -2.2, "asymmetry": 0.04, "Vzz_axis": "along c", "isotope": "45Sc", "quadrupole_coupling_size_MHz": 11.7, "highest_NQR_line_MHz": 2.5}, "Cr": {"Vzz_1e21_V_per_m2": 3.62, "asymmetry": 0.87, "isotope": "53Cr", "quadrupole_coupling_size_MHz": 13.1, "highest_NQR_line_MHz": 7.33}, "O1": {"Vzz_1e21_V_per_m2": 2.55, "asymmetry": 0.99, "isotope": "17O", "quadrupole_coupling_size_MHz": 1.58, "highest_NQR_line_MHz": 0.418}, "O2": {"Vzz_1e21_V_per_m2": 3.98, "asymmetry": 0.25, "isotope": "17O", "quadrupole_coupling_size_MHz": 2.47, "highest_NQR_line_MHz": 0.731}}}, "ground_state": {"method": "r²SCAN+U", "program": "dft", "energy_above_hull_meV_per_atom": 70, "magnetic_order": "ferromagnetic", "kind_of_order_is_decided_in_this_method": false}, "notes_on_the_results": {"notes": ["At Ba, Cr, O1 and O2, a coarser mesh of k-points may change the gradient by up to a quarter, or by 0.04 × 10²¹ V/m² where it is small.", "The gradients are those of the magnetic state, whose order, uneven filling of the orbitals or slight distortion can give a site a gradient or an asymmetry that the structure's symmetry forbids. Where it makes a site's atoms differ, the largest is given. Vzz runs from +3.72 to +3.98 at O2. An NQR line leaves out the hyperfine field of that order, which would split it.", "Where the asymmetry is near 1, Vzz's sign and axis say little.", "The remaining notes are on the crystal's structure and ground state.", "The magnetic order is undecided, since the lowest states are too close to rank with confidence.", "In its magnetic order, a distortion shifts atoms by up to 0.04 Å, which is averaged out in the structure that is given.", "The electrons with a U may settle in several states, and this is the lowest that a search found in this cell.", "The ground state's Fermi level lies about 0.3 eV above a gap of about 2.1 eV, with 1 electron between them for every 12 atoms.", "The crystal comes out as a metal with its U, which suits insulators: a U favours moments, and an order of charges or orbitals that would open a gap can be missed."]}, "run_times": {"this_property": ["r²SCAN+U single point with electric field gradients, 2 runs (12 atoms, spin-polarised): 56 s (480 k-points) and 1.9 min (960 k-points) on 16 vCPUs (AMD EPYC)."]}}